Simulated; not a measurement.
{"formula": "Au3NbTe4", "space_group": "P-43m", "property": "point defect", "of": {"defect": "Co on Nb's site"}, "method": {"name": "DD-RSH-CAM supercell at one k-point, with the atoms held where r²SCAN+rVV10 left them after a search in PBEsol, and corrected for its size", "program": "VASP 6.6.1, with our DFT code for the band gap and the permittivities, and pydefect 0.10.1 for the correction", "known_error": "Only four levels of V to Ni in semiconductors were checked, which were 0.5 eV from measured ones on average and up to 1.2."}, "notes": ["Charges from +4 to −4 were calculated, in a supercell of 48 atoms whose images lie 10.8 Å apart. There, at one mean-value k-point, away from Γ, VASP relaxed 52 defect structures with PBEsol, and then, with r²SCAN+rVV10, the best at each charge that the defect held. A relaxation stops, often at its first step in the second functional, once it is predicted to gain under 4 meV more in the first or 8 meV in the second, and that gain is counted. One that runs out of steps may have up to 50 meV left. The size correction (after Kumagai and Oba) uses a static permittivity of 11.1.", "Where Co has a partly filled d or f shell, its levels are less sure, since its structures and spins come from semilocal functionals, and a hybrid too can misplace such a shell.", "Only the nearest neighbours are listed, so longer bonds may be left out.", "The remaining notes are on the crystal's structure and ground state.", "Without spin–orbit coupling, a narrow gap in r²SCAN+rVV10 of a compound of Sb, Te, Hg or Tl can be too wide as well as too narrow."], "caution": "Some of these results are doubtful; see the notes after them.", "values": {"host_band_gap_eV": 1.66, "stable_charges": [0, -1, -3], "further_charges_may_be_stable": true, "transition_levels": [{"charges": "0/-1", "above_valence_band_eV": null, "below_conduction_band_eV": null}, {"charges": "-1/-3", "above_valence_band_eV": 0.45, "below_conduction_band_eV": 1.21}]}, "structure": {"cell": {"a": 6.209}, "sites": [["Au", "3c", 0, 0.5, 0.5], ["Nb", "1b", 0.5, 0.5, 0.5], ["Te", "4e", 0.2462, 0.2462, 0.2462]], "relaxed_in": "r²SCAN+rVV10", "starting_structure": "a calculated one from the Alexandria database"}, "ground_state": {"method": "r²SCAN+rVV10", "program": "our DFT code", "energy_above_hull_meV_per_atom": 1, "magnetic_order": "none"}, "notes_on_the_results": {"notes": ["VASP then ran DD-RSH-CAM on seven of the defect's structures and on the perfect cell, with the atoms held. Those are the states that were stable in r²SCAN or might become so, with any other spin that lay lowest in PBEsol but that neither of the two could hold, and the hybrid hasn't tested any other charge. The valence-band top is the perfect cell's highest level, moved by r²SCAN's step from its k-point to the true top, and the gap of 1.7 eV is DD-RSH-CAM's by our DFT code. These values leave out spin–orbit coupling, which narrows the ground state's gap by 0.09 eV. DD-RSH-CAM's share of exact exchange falls from 100% at short range to 10% at long range, which is the inverse of the crystal's electronic permittivity, and is half way between at 0.4 Å. Where a band edge is made of d levels whose shell isn't full, DD-RSH-CAM's gap can be far too wide: by 1 to 3 eV in the monoxides from MnO to NiO (Liu et al., 2020, J. Phys.: Condens. Matter 32, 015502). In our tests it is 0.7 eV too wide in TiO₂, whose shell is empty, and in LiCoO₂, whose cobalt has no moment, it is 6.5 eV where HSE06 gives 4.2.", "As the Fermi level rises through the gap, the defect's charge goes from 0 to −1, then −3. (0/−1) isn't settled: at a charge of 0, a further hole may well be held like the one before it, but this method can't show by how much. (−1/−3) lies 0.45 eV above the valence-band top and 1.21 eV below the conduction-band bottom. It takes more than one electron at once (negative U), and there the charge −2 lies 0.37 eV higher. It isn't known whether the defect can turn positive.", "Counting from the valence-band top, the study from r²SCAN+rVV10's energies, in HSE06's gap of 1.6 eV, has (0/−1) at 0.31 eV; (−1/−3) at 0.71 eV. That puts (0/−1) 1.26 eV and (−1/−3) 0.86 eV below HSE06's conduction-band bottom.", "At a charge of −3, with three unpaired electrons and 92% of the atoms' spin on one Co, it has 6 Au at 2.71 to 2.78 Å and 3 Te at 2.73 to 3.08 Å, where Nb had 4 Te at 2.73 Å and 6 Au at 3.10 Å (of which 1 Te is now 3.77 Å away), and lies 0.4 Å off the site, and 3 Au atoms have moved 0.6 to 0.8 Å towards the defect's site. At a charge of −1, with five unpaired electrons and 60% of the atoms' spin on one Co, it has 4 Te at 2.67 to 2.82 Å and 6 Au at 2.89 to 3.16 Å, where Nb had 4 Te at 2.73 Å and 6 Au at 3.10 Å.", "At a charge of +1, DD-RSH-CAM leaves a force of 2.0 eV/Å, net of any in the perfect cell, on an atom of a localised state that misses being stable by 0.44 eV, so that state might gain up to some tenths of an eV by relaxing.", "These further numbers aren't settled. By DD-RSH-CAM's own states, at +2, +1, 0, −1, −2, −3 and −4, (0/−1) lies 0.06 eV inside the valence band.", "In r²SCAN another spin lay about as low at a charge of 0. The hybrid may not have been run with that spin, so such a charge may be more stable than it seems here."]}, "run_times": {"this_property": ["Our DFT code, r²SCAN DFPT permittivity and Born charges with their ground state (8 atoms, 5×5×5 k-mesh, further k-points of its own for the field's response): 20 s on 16 vCPUs (AMD EPYC).", "Our DFT code, RPA@r²SCAN dielectric matrix at one q-point with its ground state (8 atoms, 4 k-points, 998 empty bands, 150 eV screening cutoff): 18 s on 16 vCPUs (Intel Xeon).", "Our DFT code, DD-RSH-CAM single point (8 atoms, 54 k-points): 55 s on 16 vCPUs (Intel Xeon).", "Our DFT code, DD-RSH-CAM's screened stand-in single point with band energies (8 atoms, 54 k-points, bands at 4 k-points): 2.2 min on 16 vCPUs (Intel Xeon).", "Our DFT code, r²SCAN single point, 2 runs (8 atoms): 8 s (54 k-points) and 11 s (256 k-points) on 4 vCPUs (AMD EPYC).", "Our DFT code, r²SCAN single point with band energies, 2 runs (8 atoms, 54 k-points): 11 s (bands at 14 k-points) and 13 s (bands at 19 k-points) on 4 vCPUs (AMD EPYC).", "Our DFT code, HSE06 single point with band energies (8 atoms, 54 k-points, bands at 4 k-points): 65 s on 16 vCPUs (AMD EPYC).", "Our DFT code, r²SCAN single point with band energies (8 atoms, 5×5×5 k-mesh, bands at 4 k-points): 12 s on 4 vCPUs (AMD EPYC).", "Our DFT code, r²SCAN DFPT Γ-point phonons, permittivity and Born charges with their ground state (8 atoms, 5×5×5 k-mesh, further k-points of its own for the field's response): 48 s on 16 vCPUs (AMD EPYC).", "pydefect, finite-size charge corrections, 67 runs: 1 to 4 s each on 4 vCPUs, summing to 2.5 min.", "Its runs, timed or not, include those on the perfect crystal, and the semilocal search for the defect's structures."]}}